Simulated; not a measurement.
{"formula": "Ni2(SeO3)F2", "space_group": "Pnma", "property": "refractive index and optical absorption", "method": {"name": "r²SCAN+U by independent particles, moved to HSE06's gap, without excitons, local fields, phonons or spin–orbit coupling", "program": "dft", "known_error": "We have no test on magnets, and in our tests on 54 other crystals with direct gaps over 1.2 eV, it missed the refractive index measured below the gap by 3% on average."}, "notes": ["In a magnet one shift for all transitions is crude, and those within an ion's own shell, which colour many such crystals, are missing.", "The onsets share the error of HSE06's gap. In our tests on 44 magnetic insulators of 3d metals, HSE06 missed the measured gap, mostly an edge of absorption, by 0.7 eV on average, and was usually too wide.", "The remaining notes are on the crystal's structure and ground state.", "In our tests on oxides of divalent Mn or Ni, the gap in r²SCAN with a U was mostly too narrow, by up to 1.8 eV.", "r²SCAN+U can choose the wrong magnetic order, or give one to a crystal that really has none."], "values": {"refractive_index_at_long_wavelengths": 1.83, "electronic_permittivity": 3.34, "refractive_index_at_589_nm": 1.86, "refractive_index_at_589_nm_by_polarisation": {"along a": 1.87, "along b": 1.91, "along c": 1.79}, "birefringence_at_long_wavelengths": 0.112, "birefringence_at_589_nm": 0.122, "abbe_number": 39, "onset_of_direct_absorption_at_1_per_μm_eV": 5.33, "onset_above_band_gap_eV": 0.33, "onset_of_direct_absorption_at_10_per_μm_eV": 5.5, "direct_absorption_at_589_nm_per_μm": 0, "efficiency_of_an_ideal_solar_cell_0.5_μm_thick_by_direct_absorption_percent": 0.0}, "structure": {"cell": {"a": 7.166, "b": 9.926, "c": 5.24}, "sites": [["Ni", "8d", 0.0891, 0.0626, 0.2484], ["Se", "4c", 0.3158, 0.25, 0.6501], ["O", "4c", 0.1651, 0.25, 0.3906], ["O", "8d", 0.0371, 0.6203, 0.0781], ["F", "8d", 0.1607, 0.5462, 0.5702]], "relaxed_in": "r²SCAN+U (U = 2.4 eV on Ni)", "starting_structure": "a guess, made by putting other elements into another crystal's structure, and relaxing or resizing it with learned potentials"}, "ground_state": {"method": "r²SCAN+U", "program": "dft", "energy_above_hull_meV_per_atom": 0, "magnetic_order": "antiferromagnetic"}, "notes_on_the_results": {"notes": ["Every transition is moved up by 1.09 eV, which makes the least direct gap 5.01 eV, as in HSE06. That is also its band gap, to within 0.02 eV.", "The transition across r²SCAN+U's least direct gap, at Γ, is weak: its Kane energy 2|p|²/m is 0.02 eV, as a mean over polarisations (0.00 along a, 0.00 along b and 0.06 along c). The first transition at that point whose mean Kane energy is 1 eV or more lies 2.15 eV higher.", "Direct absorption that is under 1 per μm, but can still matter in a thick piece, begins at the least direct gap of 5.01 eV.", "The polarisations' onsets lie close together: their spread, from where one reaches 1 per μm to where all do, is 0.04 eV.", "Up to 12 eV, the mean ε₂, smoothed by 0.1 eV, has peaks of 1.5 at 5.9 eV and 4.0 at 7.3 eV."]}, "run_times": {"this_property": ["HSE06 single point with band energies (32 atoms, 18 k-points, bands at 7 k-points, spin-polarised): 1.8 min on 16 vCPUs (AMD EPYC).", "r²SCAN+U single point with independent-particle optics (32 atoms, 108 k-points, 294 bands, k·p interpolation between the k-points, spin-polarised): 4.0 min on 16 vCPUs (Intel Xeon).", "r²SCAN+U single point with independent-particle optics (32 atoms, 108 k-points, 1 k-point for the optics, 92 empty bands, spin-polarised): 3.5 min on 16 vCPUs (Intel Xeon).", "Together these used 2.5 vCPU-hours."]}}